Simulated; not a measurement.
{"formula": "CaY5Mg4", "space_group": "P4/mmm", "property": "orbital make-up of the electronic states", "method": {"name": "r²SCAN, with Löwdin's projections of the states", "program": "our DFT code", "known_error": "In our tests on 61 crystals, our DFT code and VASP agreed within 0.05 eV on a centre and 1 point on a share nine times in ten, but another choice of orbitals often changes a share by 10 to 60% of itself, and typically moves a centre by 0.1 eV, or by 0.3 for an early metal's d and 0.7 for a metal's p."}, "notes": ["Our DFT code projects the states on free atoms' orbitals, made orthogonal by Löwdin's method, and our own script averages over energy, so counts and shares are approximate.", "A shell's centre is the mean energy of the middle 80% of its filled states, over all its element's atoms, and its marks are the means around their 10% and 90% points. Its count includes its share of the bonds, so a formally empty shell has one too.", "Energies are from the Fermi level, and states are counted down to −17 eV. A shell may have gaps between its marks, so its centre is a mean and needn't be a level. Weight in a distant band can pull a mark far out, and the centre too.", "Densities of states are of both spins, and are converged to about 5%, except beside narrow peaks and in dips. Those at the Fermi level are averaged over about 0.1 eV, so beside a steep edge they take in its tail.", "The rest of the states lies in shells that aren't named, such as most elements' outer s, or in no orbital, as between the atoms. Most metals' empty p shells aren't projected on, so their neighbours' counts and shares take in part of that weight.", "The empty d shell of Ca is projected on for the shares, and not for the counts.", "The d shells of Ca and Y are wide enough to take in part of the neighbours' states, so their weight in the filled states and at the Fermi level can be too high."], "caution": "The crystal's structure or ground state is in some doubt; see the notes after the results.", "structure": {"cell": {"a": 3.802, "c": 20.564}, "sites": [["Ca", "1a", 0, 0, 0], ["Y", "1d", 0.5, 0.5, 0.5], ["Y", "2h", 0.5, 0.5, 0.1311], ["Y", "2h", 0.5, 0.5, 0.3135], ["Mg", "2g", 0, 0, 0.2218], ["Mg", "2g", 0, 0, 0.4064]], "relaxed_in": "r²SCAN", "starting_structure": "a calculated one from the Alexandria database"}, "values": {"filled_shells": {"Y 4d": {"electrons_per_atom": 2.4, "centre_eV": -0.96, "lower_mark_eV": -2.6, "upper_mark_eV": -0.1}}, "states_at_the_fermi_level_per_eV_per_atom": 0.9, "mean_states_per_eV_per_atom_in_ranges_from_the_fermi_level": {"−1.5 to 0 eV": 0.89, "−0.3 to 0 eV": 1.29, "0 to 0.3 eV": 0.79, "0 to 1.5 eV": 0.89}, "shares_at_the_fermi_level_percent": {"Y 4d": 70, "Ca 3d": 6, "the rest": 24}, "states_at_the_fermi_level_per_eV_per_atom_of_its_element": {"Ca 3d": 0.55, "Y 4d": 1.26}}, "ground_state": {"method": "r²SCAN", "program": "our DFT code", "energy_above_hull_meV_per_atom": 30, "magnetic_order": "ferrimagnetic", "kind_of_order_is_decided_in_this_method": false}, "notes_on_the_results": {"notes": ["Within 1.5 eV of the Fermi level the density of states, per eV and atom and averaged over about 0.1 eV, is highest (1.37) at −0.15 eV. It stays above half of that from −1.23 to +0.42 eV. Within 1.5 eV of the Fermi level it is lowest (0.47) at the lower end of that range.", "The remaining notes are on the crystal's structure and ground state.", "DFT often gives a metal weak moments that the real one lacks, so this one's may not be real."]}, "run_times": {"this_property": ["Our DFT code, r²SCAN single point with density of states, 2 runs (20 atoms, 135 k-points, 612-point k-mesh for the density of states, spin-polarised): 19 to 20 min each on 16 vCPUs (AMD EPYC).", "Our DFT code, r²SCAN single point with density of states, 2 runs (20 atoms, 294 k-points, 612-point k-mesh for the density of states, spin-polarised): 10 to 11 min each on 32 vCPUs (AMD EPYC).", "Our DFT code, r²SCAN single point with density of states, with its SCF unconverged, 2 runs (20 atoms, 294 k-points, 612-point k-mesh for the density of states, spin-polarised): 10 min each on 16 vCPUs (AMD EPYC).", "Together these used 27 vCPU-hours.", "Of these, the runs added for the analysis of the shells (methods run: r²SCAN) used 13 vCPU-hours.", "Of these, the runs added for the analysis of the Fermi level (methods run: r²SCAN) used 14 vCPU-hours.", "A calculation may also rest on runs that weren't added for it."]}}